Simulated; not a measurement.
{"formula": "LaMnAsO", "space_group": "P4/nmm", "property": "surface energy and band edges", "of": {"face": "(1 0 1)", "termination": "La, with MnO at 0.50 Å beneath it as cut"}, "method": {"name": "r²SCAN on a slab, with HSE06 for the band edges that are marked so", "program": "dft", "known_error": "Magnets with a gap are untested, and on ten faces of other crystals ionisation energies were on average 0.8 eV too low in r²SCAN and 0.4 eV off in HSE06, and up to 1.7 and 1.1 too low."}, "notes": ["The slab was started in the crystal's magnetic order, and no other was tried at the face.", "The moments are sizes, for each element's outermost atoms, however deep those lie. Each is within a sphere whose radius is about 0.4 of its atom's shortest bond, so a change in that bond at the face changes the value by that alone.", "The cut breaks 9.7 La–As (3.44 Å), 4.9 La–O (2.38 Å) and 4.9 Mn–As (2.55 Å) bonds per nm², besides 4.9 Mn–Mn (2.91 Å) contacts, for the two new faces together.", "The slab's atoms weren't shaken in DFT, so any distortion that orders the orbitals at the face may have been missed. In our tests with a U on six faces whose ions have a choice of orbitals, shaking lowered two surface energies, by 12 and 23%.", "The slab is bare and stoichiometric. A learned potential (PET-OMat) chose its cut and starting positions, from which r²SCAN relaxed it, with its middle held. A reconstruction may have been missed.", "The remaining notes are on the crystal's structure and ground state.", "r²SCAN can choose the wrong magnetic order, or give one to a crystal that really has none."], "caution": "The crystal's structure or ground state is in some doubt; see the notes after the results.", "structure": {"origin_choice": 2, "cell": {"a": 4.118, "c": 9.075}, "sites": [["La", "2c", 0.25, 0.25, 0.3675], ["Mn", "2a", 0.75, 0.25, 0], ["As", "2c", 0.25, 0.25, 0.835], ["O", "2b", 0.75, 0.25, 0.5]], "relaxed_in": "r²SCAN", "starting_structure": "a calculated one from the Open Quantum Materials Database", "slab": {"atoms": 40, "thickness_A": 18.7, "surface_cell": {"a": 4.12, "b": 9.97, "gamma": 90.0}}}, "values": {"surface_energy_J_per_m2": 1.01, "ionisation_energy_eV": 2.7, "electron_affinity_eV": 1.68, "ionisation_energy_hse06_eV": 3.03, "electron_affinity_hse06_eV": 1.29, "gap_at_face_eV": 1.02, "tensile_surface_stress_averaged_over_directions_N_per_m": 0.3, "outer_atoms_move_out_from_slab_middle_A": {"La": -0.21}, "moment_within_spheres_of_topmost_atoms_μB": {"Mn": 4.04}, "their_moment_within_spheres_in_the_crystal_μB": {"Mn": 3.91}}, "ground_state": {"method": "r²SCAN", "program": "dft", "energy_above_hull_meV_per_atom": 0, "magnetic_order": "antiferromagnetic"}, "notes_on_the_results": {"notes": ["The remaining notes are on the crystal's structure and ground state.", "Without a U, the gap in r²SCAN of a compound with moments on an open d shell can be several times too narrow."]}, "run_times": {"this_property": ["The learned potential PET-OMat, first guess at the structure, which DFT may not use (8 atoms): 10 s on 4 vCPUs (AMD EPYC).", "The learned potential PET-OMat, screening and relaxations of candidate slabs, 5 runs (at most 96 atoms): from 22 s (1 face) to 2.6 min (13 faces) on 16 vCPUs (AMD EPYC), summing to 4.8 min.", "r²SCAN single point, 10 runs (spin-polarised): from 28 s (32 atoms, 21 k-points, cell with vacuum) to 2.5 min (40 atoms, 28 k-points, cell with vacuum) on 16 vCPUs, summing to 12 min.", "r²SCAN single point, 7 runs (spin-polarised): from 13 s (8 atoms, 75 k-points) to 1.7 min (24 atoms, 8 k-points, cell with vacuum) on 4 vCPUs (Intel Xeon), summing to 5.2 min.", "r²SCAN relaxation in a fixed cell, 6 runs (spin-polarised, cell with vacuum): from 23 s (24 atoms, 8 k-points, 7 steps) to 2.3 min (40 atoms, 18 k-points, 7 steps) on 16 vCPUs, summing to 8.6 min.", "r²SCAN single point with band energies, 3 runs (bands at 21 k-points, spin-polarised, cell with vacuum): from 3.0 min (40 atoms, 28 k-points) to 4.8 min (48 atoms, 21 k-points) on 16 vCPUs (Intel Xeon), summing to 11 min.", "r²SCAN single point with band energies (8 atoms, 75 k-points, bands at 1 k-point, spin-polarised): 13 s on 4 vCPUs (Intel Xeon).", "HSE06 single point with band energies (8 atoms, 75 k-points, bands at 4 k-points, spin-polarised): 16 s on 16 vCPUs (AMD EPYC).", "HSE06 single point, 3 runs (8 k-points, spin-polarised, cell with vacuum): from 2.4 min to 3.2 min (both of those: 24 atoms) on 16 vCPUs, summing to 8.1 min.", "Together these used 12 vCPU-hours.", "These runs were for 4 cuts of its faces together."]}}